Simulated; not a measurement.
{"formula": "BaW2TeO9", "space_group": "P2_1", "property": "Bader charges", "method": {"name": "r²SCAN, with Bader's analysis of the density", "program": "our DFT code", "known_error": "In our tests on over 100 crystals, our DFT code's and VASP's mean charges of an element differed by 0.01 e in the median, and by about 0.3 e at most, in perchlorates, where our DFT code's match a calculation with all the electrons."}, "notes": ["Sites are numbered by element in the order of the structure's list, and are given only where an element's atoms differ by 0.05 e or more.", "A Bader charge is not an oxidation state: in a salt it's usually smaller, and in an alloy it also counts how the atoms share the space.", "Our own script averages the atoms' charges, and gives any maximum of the density on a bond between two like atoms of a non-metal or metalloid to those atoms.", "The values leave out spin–orbit coupling.", "The remaining notes are on the crystal's structure and ground state.", "A real form can lie above another if it is made at high pressure or temperature. DFT can also misrank two forms, as r²SCAN puts rutile above anatase, and hcp Co above bcc.", "In a wide-gap oxide of Ti, V, Nb, Ta, Mo or W, the gap in r²SCAN is typically 0 to 15% below the measured edge of absorption, by our tests."], "caution": "The crystal's structure or ground state is in some doubt; see the notes after the results.", "values": {"mean_charges_e": {"Ba": 1.72, "W": 3.06, "Te": 2.46, "O": -1.14}, "charges_of_unlike_sites_e": {"O1": -1.18, "O2": -1.24, "O3": -1.28, "O4": -1.25, "O5": -1.08, "O6": -1.06, "O7": -1.17, "O8": -1.01, "O9": -1.04}, "mean_basin_volumes_Å3": {"Ba": 23.8, "W": 9.1, "Te": 16.8, "O": 13.9}}, "structure": {"cell": {"a": 5.518, "b": 7.471, "c": 8.914, "beta": 90.38}, "sites": [["Ba", "2a", 0.2339, 0, 0.4372], ["W", "2a", 0.2797, 0.5201, 0.2638], ["W", "2a", 0.2777, 0.6985, 0.8243], ["Te", "2a", 0.1231, 0.2588, 0.9134], ["O", "2a", 0.0117, 0.144, 0.7037], ["O", "2a", 0.0399, 0.4813, 0.8289], ["O", "2a", 0.0494, 0.3413, 0.1254], ["O", "2a", 0.2074, 0.6779, 0.0564], ["O", "2a", 0.2123, 0.7195, 0.6314], ["O", "2a", 0.2692, 0.3719, 0.416], ["O", "2a", 0.4668, 0.9047, 0.8562], ["O", "2a", 0.4826, 0.0463, 0.1712], ["O", "2a", 0.478, 0.6844, 0.3334]], "relaxed_in": "r²SCAN", "starting_structure": "a measured one from the Crystallography Open Database"}, "ground_state": {"method": "r²SCAN", "program": "our DFT code", "energy_above_hull_meV_per_atom": 8, "magnetic_order": "none"}, "notes_on_the_results": {"notes": ["The remaining notes are on the crystal's structure and ground state.", "The crystal lies 8 meV per atom above another structure of this formula, in space group Pnma."]}, "run_times": {"this_property": ["Our DFT code, r²SCAN single point with Bader charges (26 atoms, 112 k-points): 14 s on 16 vCPUs (AMD EPYC)."]}}